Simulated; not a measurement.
{"formula": "La5ScAg6", "space_group": "Immm", "property": "orbital make-up of the electronic states", "method": {"name": "r²SCAN, with Löwdin's projections of the states", "program": "our DFT code", "known_error": "In our tests on 61 crystals, our DFT code and VASP agreed within 0.05 eV on a centre and 1 point on a share nine times in ten, but another choice of orbitals often changes a share by 10 to 60% of itself, and typically moves a centre by 0.1 eV, or by 0.3 for an early metal's d and 0.7 for a metal's p."}, "notes": ["Our DFT code projects the states on free atoms' orbitals, made orthogonal by Löwdin's method, and our own script averages over energy, so counts and shares are approximate.", "A shell's centre is the mean energy of the middle 80% of its filled states, over all its element's atoms, and its marks are the means around their 10% and 90% points. Its count includes its share of the bonds, so a formally empty shell has one too.", "Energies are from the Fermi level, and states are counted down to −12 eV, or −17 for La 5d and Sc 3d. A shell may have gaps between its marks, so its centre is a mean and needn't be a level. Weight in a distant band can pull a mark far out, and the centre too.", "Densities of states are of both spins, and are converged to about 5%, except beside narrow peaks and in dips. Those at the Fermi level are averaged over about 0.1 eV, so beside a steep edge they take in its tail.", "The rest of the states lies in shells that aren't named, such as most elements' outer s, or in no orbital, as between the atoms. Most metals' empty p shells aren't projected on, so their neighbours' counts and shares take in part of that weight.", "The d shells of La and Sc are wide enough to take in part of the neighbours' states, so their weight in the filled states and at the Fermi level can be too high.", "The f shell of La is empty in the free atom, so its count is mixed in from other states, and its weight in the filled states and at the Fermi level depends much on the projection."], "values": {"filled_shells": {"La 5d": {"electrons_per_atom": 2.3, "centre_eV": -1.71, "lower_mark_eV": -5.0, "upper_mark_eV": -0.2}, "La 4f": {"electrons_per_atom": 0.2, "centre_eV": -1.51, "lower_mark_eV": -5.2, "upper_mark_eV": -0.1}, "Sc 3d": {"electrons_per_atom": 1.7, "centre_eV": -1.55, "lower_mark_eV": -5.1, "upper_mark_eV": -0.2}, "Ag 4d": {"electrons_per_atom": 9.7, "centre_eV": -5.11, "lower_mark_eV": -5.5, "upper_mark_eV": -4.6}}, "states_at_the_fermi_level_per_eV_per_atom": 0.83, "mean_states_per_eV_per_atom_in_ranges_from_the_fermi_level": {"−1.5 to 0 eV": 0.63, "−0.3 to 0 eV": 0.84, "0 to 0.3 eV": 1.04, "0 to 1.5 eV": 1.31}, "shares_at_the_fermi_level_percent": {"La 5d": 62, "Sc 3d": 10, "La 4f": 6, "Ag 4d": 4, "the rest": 19}, "states_at_the_fermi_level_per_eV_per_atom_of_its_element": {"La 5d": 1.23, "La 4f": 0.12, "Sc 3d": 0.96, "Ag 4d": 0.065}}, "structure": {"cell": {"a": 5.229, "b": 7.599, "c": 15.857}, "sites": [["La", "2a", 0, 0, 0], ["La", "4i", 0, 0, 0.3256], ["La", "4j", 0.5, 0, 0.1639], ["Sc", "2d", 0.5, 0, 0.5], ["Ag", "4h", 0, 0.2106, 0.5], ["Ag", "8l", 0, 0.2739, 0.1517]], "relaxed_in": "r²SCAN", "starting_structure": "a calculated one from the Alexandria database"}, "ground_state": {"method": "r²SCAN", "program": "our DFT code", "energy_above_hull_meV_per_atom": 28, "magnetic_order": "none"}, "notes_on_the_results": {"notes": ["Within 1.5 eV of the Fermi level the density of states, per eV and atom and averaged over about 0.1 eV, is highest (2.71) at the upper end of that range. Within 1.5 eV of the Fermi level it is lowest (0.20) at the lower end of that range."]}, "run_times": {"this_property": ["Our DFT code, r²SCAN single point with density of states (12 atoms, 7×7×7 k-mesh, 13×13×13 k-mesh for the density of states): 84 s on 16 vCPUs (AMD EPYC)."]}}